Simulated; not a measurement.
{"formula": "Gd2V2O7", "space_group": "C2", "property": "surface energy and band edges", "of": {"face": "(0 0 1)", "terminations": ["O, with V at 0.46 Å beneath it as cut", "V, with O at 0.65 Å beneath it as cut"]}, "method": {"name": "r²SCAN+U (U = 1 eV on V) on a slab, with HSE06 for the band edges that are marked so", "program": "dft", "known_error": "Magnets with a gap are untested, and on ten faces of other crystals ionisation energies were on average 0.8 eV too low in r²SCAN and 0.4 eV off in HSE06, and up to 1.7 and 1.1 too low. No slab in those tests had a U."}, "notes": ["The slab was started in the crystal's magnetic order, and no other was tried at the face.", "The moments are sizes, for each element's outermost atoms, however deep those lie. Each is within a sphere whose radius is about 0.4 of its atom's shortest bond, so a change in that bond at the face changes the value by that alone.", "The cut breaks 9.2 V–O (1.78 to 1.80 Å) bonds per nm², for the two new faces together.", "The slab's two sides differ, so its energy and stress are their means, and any pair of numbers is in the order of the terminations.", "The slab is bare and stoichiometric. A learned potential (PET-OMat, with Tb for Gd) chose its cut and starting positions, from which r²SCAN+U relaxed it, with its middle held. A reconstruction may have been missed.", "The remaining notes are on the crystal's structure and ground state.", "The crystal's structure is within 0.1 Å of space group C2/m.", "In our tests on oxides, the gap in r²SCAN with a U missed measured ones by 0.5 eV on average, and was about as often too wide as too narrow.", "r²SCAN+U can choose the wrong magnetic order, or give one to a crystal that really has none.", "With a U, an order of the d orbitals can distort a crystal far more than it really does."], "caution": "Some of these results are doubtful; see the notes after them.", "values": {"mean_surface_energy_J_per_m2": 0.85, "ionisation_energy_eV": [6.8, 4.27], "electron_affinity_eV": [6.05, 3.52], "ionisation_energy_hse06_eV": [7.8, 5.04], "electron_affinity_hse06_eV": [5.41, 2.65], "mean_tensile_surface_stress_averaged_over_directions_N_per_m": -0.7, "outer_atoms_move_out_from_slab_middle_A": [{"O": 0.96}, {"V": -0.18}], "moment_within_spheres_of_topmost_atoms_μB": [{"V": 0.0, "Gd": 6.83}, {"V": 1.23, "Gd": 6.83}], "their_moment_within_spheres_in_the_crystal_μB": [{"V": 0.77, "Gd": 6.84}, {"V": 0.77, "Gd": 6.84}]}, "structure": {"cell": {"a": 6.91, "b": 9.417, "c": 5.131, "beta": 101.19}, "sites": [["Gd", "2a", 0, 0, 0], ["Gd", "2a", 0, 0.3843, 0], ["V", "4c", 0.236, 0.6909, 0.4077], ["O", "2b", 0, 0.6897, 0.5], ["O", "4c", 0.0931, 0.1941, 0.2782], ["O", "4c", 0.2339, 0.5359, 0.2084], ["O", "4c", 0.236, 0.8526, 0.2179]], "relaxed_in": "r²SCAN+U (U = 1 eV on V)", "starting_structure": "a calculated one from the Alexandria database", "slab": {"atoms": 44, "thickness_A": 20.1, "surface_cell": {"a": 5.84, "b": 5.84, "gamma": 107.5}}}, "ground_state": {"method": "r²SCAN+U", "program": "dft", "energy_above_hull_meV_per_atom": 114, "magnetic_order": "ferrimagnetic", "kind_of_order_is_decided_in_this_method": false}, "notes_on_the_results": {"notes": ["Those differ slightly, which adds to the error of any difference between the runs, and can by itself fail a check.", "Relaxing forms new V–O bonds of 1.77 Å in place of severed ones.", "It moves O atoms by up to 2.3 Å, so the values are of a face that has rearranged, and may no longer end as it was cut.", "In HSE06 the crystal and the slab may have their open shells in different states, so its band edges are less sure.", "In the slab's middle, the orbitals that have a U started from the crystal's own filling. Near its faces they went on from a thinner slab's, which had started from that too. The free atoms were slightly shaken. Some or all of the outer V ions ended in another filling than the crystal's. The outer ions' other fillings weren't searched, and one may lie lower.", "Another cut of this face, which the learned potential puts about as low or lower, wasn't calculated to the end or failed a check.", "The remaining notes are on the crystal's structure and ground state.", "The crystal's relaxation began in space group C2/m with 11 atoms in the primitive cell, and didn't keep that symmetry.", "Another structure of this formula, one from the Materials Project in space group Fd-3m, lies 53 meV per atom below the crystal.", "The magnetic order is undecided, since the lowest states are too close to rank with confidence.", "The gap depends on the order: in r²SCAN+U and on the same k-points, another state, with opposed spins and no net moment, has a gap that is 0.16 eV wider."]}, "run_times": {"this_property": ["The learned potential PET-OMat, first guess at the structure, which DFT may not use (11 atoms): 9 s on 4 vCPUs (AMD EPYC).", "The learned potential PET-OMat, screening and relaxations of candidate slabs, 5 runs (at most 96 atoms): from 1.8 min (1 face) to 7.7 min (14 faces) on 16 vCPUs, summing to 17 min.", "r²SCAN+U single point (44 atoms, 25 k-points, spin-polarised, cell with vacuum): 11 min on 32 vCPUs (Intel Xeon).", "r²SCAN+U single point, 26 runs (spin-polarised): from 13 s (11 atoms, 175 k-points) to 15 min (110 atoms, 15 k-points, cell with vacuum) on 16 vCPUs (AMD EPYC), summing to 95 min.", "r²SCAN+U relaxation in a fixed cell, 11 runs (spin-polarised): from 61 s (11 atoms, 176 k-points, 10 steps) to 24 min (88 atoms, 8 k-points, cell with vacuum, 9 steps) on 16 vCPUs (AMD EPYC), summing to 70 min.", "r²SCAN+U single point with band energies (44 atoms, 25 k-points, bands at 38 k-points, spin-polarised, cell with vacuum): 9.1 min on 16 vCPUs (Intel Xeon).", "r²SCAN+U single point with band energies, 2 runs (11 atoms, bands at 1 k-point, spin-polarised): 20 s (48 k-points) and 41 s (135 k-points) on 4 vCPUs (AMD EPYC).", "HSE06 single point with band energies (11 atoms, 48 k-points, bands at 6 k-points, spin-polarised): 30 s on 16 vCPUs (AMD EPYC).", "HSE06 single point (33 atoms, 9 k-points, spin-polarised, cell with vacuum): 46 min on 16 vCPUs (AMD EPYC).", "Together these used 69 vCPU-hours.", "These runs were for 9 cuts of its faces together."]}}